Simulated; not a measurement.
{"property": "migration barrier, by several methods", "host": "La2O3", "host_structure": "hexagonal", "defect": "interstitial Mg", "charge": 2, "unpaired_electrons": 0, "definition": "The highest point of the lowest path that was found on which the guest can travel without end in at least one direction, counted from the defect's lowest form (a form is a relaxed local minimum), at a fixed charge and spin. As for diffusion in equilibrium, the path needn't pass through that form, though a guest that starts there has to get out of it first. The guest may take a host atom's site while that atom stays beside it (within 3.3 Å for the lowest form, unless the path has a lower one, and about 4.7 Å on the way, or 0.3 Å more in the larger cell). It leaves out the energy to form the defect, and any trapping at others. That path is r²SCAN's, for travel within the (0 0 1) plane. Only this charge was tried. It needn't be the stable one at a given Fermi level.", "in_every_method": "The structures are r²SCAN's, in fixed supercells on the host's r²SCAN lattice, and the other methods' values are at those. A method shares the doubts of those that it builds on. There is no zero-point, thermal or spin–orbit term, and the two functionals have no added dispersion term. The values are for supercells with no spin polarisation, and a state with opposite moments on two parts of the defect can be lower. A charged cell has a uniform background, and no correction, which would nearly cancel in a barrier.", "check_against_measurements": "The only measured barriers of interstitials in oxides were of H, Li and He in TiO₂, SnO₂ and In₂O₃. The methods agreed far better with each other than with those. The search can miss a lower form or path, which no later method would mend, and a measured barrier can include trapping or be along a harder direction.", "methods": [{"method": "r²SCAN", "program": "dft", "how": "Plane-wave PAW DFT, on the host's r²SCAN lattice, with the supercell fixed and all atoms free. Forms were relaxed from many starts and joined by climbing-image elastic bands, in r²SCAN at 420 eV, in 90 sites with one mean-value k-point. The search then went on from its low forms and hops in 240 sites with the Γ point. In all it took 98 relaxations and 64 bands in r²SCAN. r²SCAN's barrier is from single points on the deciding structures, at 520 eV with one mean-value k-point. Those runs were made earlier, and aren't among the times below.", "known_error": "It missed 5 measured barriers in oxides by 0.42 eV on average (at worst 1.16 too low).", "doubts": ["Some of these results are doubtful; see the notes after them."], "barrier_eV": 0.71, "notes_on_the_results": {"doubts": ["The lowest form's or the saddle's largest moves, in the smaller cell and then in HSE06, add up to over 0.8 Å, so HSE06's value is less sure. That was in the earlier runs, in which HSE06 also relaxed the structures."]}}, {"method": "HSE06", "program": "dft", "how": "r²SCAN's value, plus the change from r²SCAN to HSE06 in self-consistent single points, in 90 sites at 520 eV with one mean-value k-point.", "known_error": "It missed 5 measured barriers in oxides by 0.44 eV on average (at worst 1.17 too low).", "barrier_eV": 0.65}, {"method": "RPA+ on r²SCAN's orbitals", "program": "dft", "how": "r²SCAN's value, plus the change from r²SCAN to exact exchange with random-phase correlation and a local short-range correction, evaluated once on r²SCAN's orbitals. That is for the whole cell of 90 sites at 500 eV, without the cores' correlation, at the one k-point (½, ½, 0).", "known_error": "It missed 5 measured barriers in oxides by 0.47 eV on average (at worst 1.16 too low). Another k-point moved its change by up to 0.24 eV in a test with a small gap, and by 0.03 or less in four others.", "barrier_eV": 0.76, "each_run_with_its_scf": ["34.8 minutes on 32 vCPUs, with 26 GiB", "33.8 minutes on 32 vCPUs, with 27 GiB"]}, {"method": "RPA+ on HSE06's orbitals", "program": "dft", "how": "HSE06's value, plus the change from HSE06 to exact exchange with random-phase correlation and a local short-range correction, evaluated once on HSE06's orbitals. That is for the whole cell of 90 sites at 500 eV, without the cores' correlation, at the one k-point (½, ½, 0).", "known_error": "It missed 5 measured barriers in oxides by 0.47 eV on average (at worst 1.16 too low). Other k-points moved its change by up to 0.05 eV in five hops in Si and Ge.", "barrier_eV": 0.75, "each_run_with_its_scf": ["38.5 minutes on 32 vCPUs, with 43 GiB", "45.1 minutes on 32 vCPUs, with 43 GiB"]}, {"method": "CCSD(T) embedded in RPA+", "program": "dft", "how": "The value in RPA+ on HSE06's orbitals, plus the change when coupled cluster with singles, doubles and perturbative triples replaces it for 72 electrons on and around 1 Mg, 6 O and 2 La, in the same cell and at the same k-point. It keeps about 8 to 11 virtual natural orbitals for each occupied one, with an MP2 correction for more. The rest of the crystal stays in RPA+.", "known_error": "It missed 5 measured barriers in oxides by 0.46 eV on average (at worst 1.13 too low). A larger region or more virtual orbitals moved it by up to 0.03 eV in five simple closed-shell hops.", "barrier_eV": 0.77, "each_run_with_its_scf_and_rpa": ["105.6 minutes on 32 vCPUs, with 43 GiB", "107.9 minutes on 32 vCPUs, with 43 GiB"]}], "warnings_in_those_runs": {"correlation_precision": "With these settings, the correlated method runs partly below double precision."}, "structures": {"about": "r²SCAN's places in the smaller cell, in Å, of the atoms near the change, at the minimum and then at the saddle, where like atoms are paired by nearness. The saddle needn't lie beside the minimum, so the arrows needn't show a single hop, and an atom's periodic image may be nearer to the guest than the place that is shown. A star marks CCSD(T)'s region.", "unit_cell_ang": [[3.936, 0.0, 0.0], [-1.968, 3.408, 0.0], [0.0, 0.0, 6.124]], "supercell_ang": [[-5.904, 10.225, 0.0], [-5.904, -10.225, 0.0], [0.0, 6.817, 12.248]], "atoms": ["Mg* 0.00 0.00 0.00 → -1.26 -0.72 0.08", "O* -1.74 -1.01 0.92 → -1.84 -1.06 1.80", "O* 0.01 -2.02 -0.93 → -0.29 -2.07 -0.81", "O* -1.74 1.01 -0.93 → -1.94 0.79 -0.81", "O* 1.75 -1.01 0.92 → 1.90 -1.21 0.92", "O* 0.01 2.03 0.93 → -0.10 2.25 0.92", "O* 1.77 1.02 -0.93 → 1.92 1.11 -0.88", "La* 0.01 -2.40 1.73 → 0.19 -2.46 1.92", "La* -2.07 1.21 1.73 → -2.04 1.40 1.91", "La -3.89 -2.25 1.56 → -3.94 -2.27 1.60", "La -2.07 -1.20 -1.73 → -2.11 -1.22 -2.43", "La -1.93 -1.11 4.61 → -1.94 -1.12 4.50", "O -3.92 -2.26 -0.84 → -3.62 -2.09 -0.81", "O 0.00 0.01 3.27 → 0.32 0.19 3.23", "O -1.94 -3.42 3.02 → -1.94 -3.68 3.12", "O -3.93 0.03 3.02 → -4.16 0.16 3.12", "La 0.01 2.41 -1.73 → -0.04 2.22 -1.53", "La 2.09 -1.19 -1.73 → 1.91 -1.14 -1.53", "La 2.09 1.21 1.72 → 1.96 1.14 1.57", "O 0.01 0.01 -3.27 → 0.02 0.01 -3.12"]}, "run_times": ["r²SCAN single point, in the DFT code, 2 runs (91 atoms): 12 to 15 s each on 16 vCPUs (AMD EPYC).", "HSE06 single point, in the DFT code, 2 runs (91 atoms): 49 to 69 s each on 16 vCPUs (AMD EPYC).", "RPA+ single point on r²SCAN's orbitals, in the DFT code, 2 runs (91 atoms): 2,030 to 2,092 s each on 32 vCPUs (AMD EPYC).", "RPA+ single point on HSE06's orbitals, in the DFT code, 2 runs (91 atoms): 2,311 to 2,706 s each on 32 vCPUs (AMD EPYC).", "CCSD(T) within RPA+ single point on HSE06's orbitals, in the DFT code, 2 runs (91 atoms): 6,335 to 6,474 s each on 32 vCPUs (AMD EPYC)."]}